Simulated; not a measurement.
{"formula": "YCo6Zn6", "space_group": "Immm", "property": "magnetocrystalline anisotropy and orbital moments", "method": {"name": "r²SCAN with spin–orbit coupling, in the projected form, by second variation, summed by tetrahedra, without the spins' canting", "program": "dft", "known_error": "On 20 ferromagnetic metals in our tests, given their measured structures and orders, it had the measured easy direction for 16 and the anisotropy constant within a factor of two for 10, but another order can reverse its sign. r²SCAN has no unique form for spins that can tilt. On 60 random magnets with small cells, in the DFT code but with smearing, older PAW data and coarser k-meshes, the spin–orbit part in its multicollinear form, which we trust less, differed from the projected form's by a median of 21%, and had the other sign for 6."}, "notes": ["The anisotropy field is 2K/M, the magnetic hardness is √(K/μ₀M²), and the bound on the energy product is for a coercivity as large as that field.", "The anisotropy is for 0 K, and includes the dipolar energy. We haven't tested the orbital moments against measurements.", "An element's sites are numbered as they come in the structure.", "The remaining notes are on the crystal's structure and ground state.", "r²SCAN puts the magnetic metals Cr, Fe and Co too low in energy beside many of their compounds, so one that has been made can seem unstable, most of all where that element is among its competing phases.", "r²SCAN can give a metal moments that are too large, or that the real one lacks, and can choose the wrong order."], "structure": {"cell": {"a": 4.86, "b": 8.466, "c": 8.541}, "sites": [["Y", "2a", 0, 0, 0], ["Co", "4j", 0.5, 0, 0.2385], ["Co", "8k", 0.25, 0.25, 0.25], ["Zn", "4g", 0, 0.35, 0], ["Zn", "4h", 0, 0.2963, 0.5], ["Zn", "4i", 0, 0, 0.3365]], "relaxed_in": "r²SCAN", "starting_structure": "a calculated one from the Alexandria database"}, "values": {"anisotropy_constant_MJ_per_m3": 0.61, "anisotropy_energy_meV_per_magnetic_atom": 0.11, "easy_axis": "c", "direction_is_clear_of_the_k_point_error": true, "anisotropy_field_T": 2.7, "magnetic_hardness_parameter": 1.52, "bound_on_the_energy_product_kJ_per_m3": 67, "spin_magnetisation_T": 0.58, "orbital_moments_μB": {"spins along c": {"Y": -0.007, "Co1": 0.083, "Co2": 0.08, "Zn1": 0.001, "Zn2": 0.0, "Zn3": -0.003}, "spins along a": {"Y": -0.009, "Co1": 0.071, "Co2": 0.07, "Zn1": -0.002, "Zn2": -0.002, "Zn3": -0.002}}}, "ground_state": {"method": "r²SCAN", "program": "dft", "energy_above_hull_meV_per_atom": 22, "magnetic_order": "ferromagnetic"}, "notes_on_the_results": {"notes": ["Spin–orbit coupling is added to the collinear state by second variation. In r²SCAN the spin moments within atomic spheres are Y −0.11, Co1 1.67, Co2 1.65, Zn1 −0.03, Zn3 −0.04 μB.", "The easiest direction is c. Spins along a cost 0.112 meV per magnetic atom more, and along b, the hardest, 0.115. The barrier between the first two is K = 0.61 MJ/m³, to within about 0.03 from the k-points and how they are summed.", "In meV per magnetic atom, the energy along a less that along c is made of +0.135 from spin–orbit coupling in second variation with smearing, +0.002 from removing the smearing and −0.024 from the dipolar fields between the atoms (without a sample's shape). Half the change in each element's spin–orbit energy is Y +0.000, Co +0.172, Zn −0.039. That splits what two elements cause together equally between them, and would add up to the first part if second order were exact.", "Orbital moments are means over a site's atoms, projected on orthogonalised (Löwdin) atomic orbitals, in second variation, and positive where parallel to the atom's spin.", "The dipolar part is summed over the spin density of the run without spin–orbit coupling. It leaves out each atom's field on itself, taking an atom to be all the points that lie nearest to it.", "In its projected form, r²SCAN sees the spin density only along the direction that is being tested, so a tilt of the spins away from that direction has no exchange field. Symmetry lets the spins cant when they lie along some of these directions. The projected form leaves out the energy of that canting, which can exceed the whole anisotropy, and reverse its sign.", "The finest k-mesh has 2,592 points. The directions' energies are summed on it by tetrahedra, which have no smearing but converge more slowly with the k-mesh. The density, the spin and orbital moments and the elements' shares have a Gaussian smearing of 0.1 eV. The PAW data and the cutoff, of 561 eV, are the defaults of the DFT code."]}, "run_times": {"this_property": ["r²SCAN single point (13 atoms, 324 k-points, spin-polarised): 39 s on 8 vCPUs (Intel Xeon).", "NumPy and SciPy, dipolar sum over the spin density: 8 s on 8 vCPUs (Intel Xeon).", "r²SCAN single point with force-theorem magnetic anisotropy, continued from the converged state (13 atoms, 324 k-points, 2,592-point k-mesh for the non-self-consistent bands, spin-polarised): 5.8 min on 8 vCPUs (Intel Xeon).", "Together these used 53 vCPU-minutes."]}}